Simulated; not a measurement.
{"formula": "UPdSi", "space_group": "Pnma", "property": "plasma frequency and Fermi velocity", "method": {"name": "r²SCAN", "program": "The DFT code and BoltzTraP2 26.3.1", "known_error": "In our tests on 28 metals, its plasma frequencies missed the measured ones by 13% in the median and were mostly too high, most of all in the magnets Fe and FeSn, at 1.7 and 2.6 times the measured."}, "notes": ["BoltzTraP2 interpolated the bands from 950 irreducible k-points. The sums over the Fermi surface are at 300 K, without spin–orbit coupling, averaged over magnetic domains. The plasma frequency is Drude's, unscreened. All electrons are taken to have one mean free path λ, which isn't calculated. Correlations that make electrons heavier are left out.", "In reality an actinide's 5f bands are much changed by spin–orbit coupling and by correlation, which are left out, so these figures are only a rough guide wherever those bands reach the Fermi level.", "These are the figures of the magnetic order that is given, and can change much with that order.", "The remaining notes are on the crystal's structure and ground state.", "A partly filled 5f shell has several states in r²SCAN, and a calculation can end in one that is up to 0.1 eV per atom above the lowest, with another gap and another ranking of the magnetic orders. In our tests, r²SCAN's volumes for metals with moments on uranium ran from 4% too small to 7% too large.", "DFT can miss strong correlation in the 5f bands of uranium, so the real states at the Fermi level may be quite different.", "r²SCAN can give a metal moments that are too large, or that the real one lacks, and can choose the wrong order."], "caution": "The crystal's structure or ground state is in some doubt; see the notes after the results.", "structure": {"cell": {"a": 7.18, "b": 4.335, "c": 7.399}, "sites": [["U", "4c", -0.0091, 0.25, 0.1966], ["Pd", "4c", 0.1799, 0.25, 0.579], ["Si", "4c", 0.2971, 0.25, 0.9023]], "relaxed_in": "r²SCAN", "starting_structure": "a calculated one from the Materials Project"}, "values": {"plasma_frequency_eV": 0.93, "rms_fermi_velocity_1e5_m_per_s": 0.97, "resistivity_times_mean_free_path_1e-16_ohm_m2": 60.8, "lowest_plasma_frequency_eV": 0.84, "highest_plasma_frequency_eV": 1.05, "resistivity_times_mean_free_path_along_best_axis_1e-16_ohm_m2": 49.5, "resistivity_times_mean_free_path_along_worst_axis_1e-16_ohm_m2": 71.4}, "ground_state": {"method": "r²SCAN", "program": "dft", "energy_above_hull_meV_per_atom": 0, "magnetic_order": "antiferromagnetic"}, "notes_on_the_results": {"notes": ["The plasma frequency is 1.05 eV along c, 0.88 along a and 0.84 along b, with a root mean square of 0.93. On their own k-mesh, these sums have 0.67 states per eV and atom at the Fermi level.", "The resistivity times λ is 49.5 × 10⁻¹⁶ Ω m² along c, 66.0 along a and 71.4 along b, with a harmonic mean of 60.8.", "The remaining notes are on the crystal's structure and ground state.", "The ground state's moments on uranium are the spins alone, without the orbital moments that spin–orbit coupling brings. The real moments on uranium, and their order, may be quite different, and in many such metals they vanish.", "In its magnetic order, a distortion shifts atoms by up to 0.02 Å, which is averaged out in the structure that is given."]}, "run_times": {"this_property": ["r²SCAN single point with band energies, 14 runs (24 atoms, 192 k-points, spin-polarised): from 3.3 min (bands at 54 k-points) to 7.4 min (bands at 238 k-points) on 16 vCPUs (AMD EPYC), summing to 76 min.", "BoltzTraP2, band interpolation and Boltzmann transport, 4 runs (24 atoms): from 5 s (32 bands, 54 irreducible k-points) to 12 s (32 bands, 950 irreducible k-points) on 4 vCPUs (AMD EPYC), summing to 28 s.", "Together these used 20 vCPU-hours."]}}